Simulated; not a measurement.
{"formula": "Ba2NiIr3O12", "space_group": "C2/m", "property": "relaxed structure and formation energy", "method": {"name": "r²SCAN+U (U = 2.4 eV on Ni)", "program": "Our DFT code, and our DFT code for spin–orbit coupling, in r²SCAN's locally collinear form", "known_error": "On oxides and halides with a U in our tests, it missed measured formation enthalpies by 0.03 eV per atom and volumes by 1% on average. Its competing phases and elements may have used any of our builds. Put on one zero, their energies agreed within 0.13 meV per atom in nine of ten, but about one magnetic run in fifty ended in another state."}, "notes": ["A learned potential took the relaxation's first steps, and DFT finished it. No distortion of lower symmetry was looked for, except any that an order of spins or orbitals brings, so the crystal may be unstable against one.", "The values with spin–orbit coupling rest on a further run, with no atom moved and the spins started along c. All the others leave it out. In our tests on six compounds, our DFT code and VASP differed by 0.01 eV per atom on average in the coupling's effect on the formation energy.", "The hull is built from a list of measured and predicted phases of these elements, in the same method. Most of those were relaxed by a learned potential and then loosely by DFT, which in a few left the potential's cell as it was.", "The energies of the metals with a U, and of O₂, F₂ and Cl₂, each have a shift that is fitted to measured formation enthalpies.", "The states at the Fermi level are averaged over about 0.1 eV.", "A label such as Ir1 counts that element's sites, in the structure's order.", "The formation energy is relative to bcc Ba, Ni's fitted energy, fcc Ir and O₂'s fitted energy.", "Our list of phases has no other structure of this formula, so none was compared.", "The magnetic orders were compared without spin–orbit coupling, which is strong on Ir, and can change which is lowest.", "r²SCAN+U can choose the wrong magnetic order, or give one to a crystal that really has none."], "caution": "Some of these results are doubtful; see the notes after them.", "structure": {"cell": {"a": 11.769, "b": 7.047, "c": 6.875, "beta": 123.25}, "sites": [["Ba", "4i", 0.3581, 0, 0.6222], ["Ni", "2a", 0, 0, 0], ["Ir", "2c", 0, 0, 0.5], ["Ir", "4e", 0.25, 0.25, 0], ["O", "4i", 0.0754, 0, 0.3165], ["O", "4i", 0.3335, 0, 0.0926], ["O", "8j", 0.1213, 0.1987, 0.0729], ["O", "8j", 0.1335, 0.1982, 0.6659]], "relaxed_in": "r²SCAN+U (U = 2.4 eV on Ni)", "before_relaxation": {"source": "a calculated one from the Alexandria database", "space_group": "R-3m", "cell": {"a": 7.225, "c": 16.785}, "sites": [["Ba", "6c", 0, 0, 0.3851], ["Ni", "3a", 0, 0, 0], ["Ir", "9d", 0.5, 0, 0.5], ["O", "18h", 0.1426, 0.8574, 0.1813], ["O", "18h", 0.1443, 0.8557, 0.9438]]}}, "values": {"formation_energy_eV_per_atom": -1.422, "energy_above_hull_meV_per_atom": 81, "band_gap_eV": 0.0, "states_at_fermi_level_per_eV_per_atom": 0.46, "unenhanced_sommerfeld_coefficient_mJ_per_K2_per_mol_of_atoms": 1.08, "density_g_per_cm3": 7.67, "volume_Å3_per_atom": 13.25, "magnetic_order": "ferrimagnetic", "kind_of_order_is_decided_in_this_method": null, "net_moment_μB_per_formula_unit": 0.61, "formation_energy_with_spin_orbit_eV_per_atom": -1.445, "band_gap_with_spin_orbit_eV": 0.0, "states_at_fermi_level_with_spin_orbit_per_eV_per_atom": 0.32, "dimensions_of_bonding": 3, "is_polar": false, "nearest_neighbours_Å": {"Ni–O": 1.85, "Ir–O": 1.87, "Ba–O": 2.8}, "neighbours": {"Ba": "14 O at 2.80 to 3.58 Å [2 more O at 3.63 Å]", "Ni": "6 O (2 at 1.85 and 4 at 1.86 Å) [NiO₆ octahedron, angles 82 to 98°]", "Ir1 and Ir2": "6 O at 1.87 to 1.96 Å [IrO₆ octahedron, angles 82 to 98°]", "O1 and O3": "1 Ni at 1.85 to 1.86 Å, 1 Ir at 1.87 to 1.90 Å (Ni–O–Ir 133°) and 1 Ba at 2.80 to 2.90 Å", "O2": "2 Ir at 1.95 Å (130° apart) and 3 Ba (1 at 3.04, 1 at 3.40 and 1 at 3.49 Å)", "O4": "2 Ir at 1.94 and 1.96 Å (130° apart) and 2 Ba at 2.94 and 3.15 Å"}, "shortest_distances_of_other_pairs_Å": {"Ni–Ir": 3.43, "Ir–Ir": 3.52, "Ba–Ir": 3.82}, "lowest_mixture_of_other_formulas": [{"formula": "Ba3Ir2O9", "space_group": "R-3c", "share_of_atoms": 0.518, "formation_energy_eV_per_atom": -2.007, "structure_is_from": "Alexandria"}, {"formula": "NiIr2O6", "space_group": "P4_2/mnm", "share_of_atoms": 0.333, "formation_energy_eV_per_atom": -1.053, "structure_is_by_analogy": true}, {"formula": "NiIrO4", "space_group": "Cmmm", "share_of_atoms": 0.111, "formation_energy_eV_per_atom": -1.003, "structure_is_from": "OQMD"}, {"formula": "O2", "share_of_atoms": 0.037}], "energy_above_that_mixture_meV_per_atom": 81}, "notes_on_the_results": {"notes": ["The crystal's relaxation began in space group R-3m with 18 atoms in the primitive cell, and didn't keep that symmetry.", "Through its 14 O, Ba shares faces with 2 Ba, 1 Ni and 5 Ir, edges with 2 Ba, 2 Ni and 2 Ir, and corners with 4 Ba and 2 Ir. Through its 6 O, Ni shares faces with 2 Ba, edges with 4 Ba, and corners with 6 Ir. Through its 6 O, Ir1 shares faces with 2 Ba, edges with 4 Ba, and corners with 2 Ni and 4 Ir (Ir–O–Ir 130°). Through its 6 O, Ir2 shares faces with 4 Ba, and corners with 2 Ba, 2 Ni and 4 Ir (Ir–O–Ir 130°).", "Occupations of the d shells' natural orbitals, out of 1 for each spin, with U = 2.4 eV on Ni: Ni, majority 0.99 × 2, 0.98, 0.64, 0.58 and minority 0.99 × 2, 0.98, 0.52, 0.46.", "The electrons with a U may settle in several states, and this is the lowest that a search found in this cell.", "The crystal comes out as a metal with its U, which suits insulators: a U favours moments, and an order of charges or orbitals that would open a gap can be missed.", "That build's U acts on slightly different orbitals, and its runs started from the ground state's moments, but not from its filling of the orbitals. The run with the coupling was started afresh, and also from larger moments. The starts ended within 0.1 meV per atom of each other, and the first is given. With the coupling, single spins ended up to 16° from their starting order and axis, so its changes include that. Of the runs with and without the coupling, our DFT code warned, as it usually does for a metal with a U, that a state with another order of spins, orbitals or charges may be lower and have a gap.", "With spin–orbit coupling, Ir's spin density can point many ways within each atom, and r²SCAN has no unique form for that. The run with it takes the locally collinear form, which follows the spin's direction at each point. The gap and Ir's spin can depend strongly on that choice, and on the code. The projected form, which is our DFT code's default and takes only the spin along one axis, tends to give narrower gaps, and the multicollinear form wider ones. None is known to be the most accurate. We haven't tested this form's energies or densities of states against another code."]}, "run_times": {"relaxation_and_ground_state": ["The learned potential PET-OMat, first guess at the structure, which DFT may not use (18 atoms): 8 s on 4 vCPUs (Intel Xeon).", "Our DFT code, r²SCAN+U single point (18 atoms, 50 k-points, spin-polarised): 72 s on 4 vCPUs (Intel Xeon).", "Our DFT code, r²SCAN+U relaxation, 2 runs (18 atoms, 196 k-points, spin-polarised, 10 steps): 2.3 to 7.5 min each on 16 vCPUs.", "Our DFT code, r²SCAN+U single point, 24 runs (18 atoms): from 12 s (48 k-points) to 50 s (50 k-points, spin-polarised) on 4 vCPUs (Intel Xeon), summing to 12 min.", "Our DFT code, r²SCAN+U single point, 7 runs: from 7 s (18 atoms, 432 k-points) to 75 s (18 atoms, 7×7×7 k-mesh, spin-polarised) on 16 vCPUs, summing to 3.5 min.", "Our DFT code, r²SCAN+U search for the lowest filling of the orbitals, 3 runs (18 atoms, spin-polarised, light settings): from 38 s (12 k-points) to 71 s (16 k-points) on 4 vCPUs (Intel Xeon), summing to 2.6 min.", "Our DFT code, r²SCAN+U relaxation, 3 runs (18 atoms): from 14 s (196 k-points, spin-polarised, 9 steps) to 2.7 min (196 k-points, spin-polarised, 7 steps) on 16 vCPUs, summing to 3.7 min.", "Our DFT code, r²SCAN+U single point with band energies (18 atoms, 7×7×7 k-mesh, bands at 290 k-points, spin-polarised): 59 s on 16 vCPUs (Intel Xeon).", "Our DFT code, r²SCAN+U single point (18 atoms, 75 k-points, with the density of states on a finer mesh, spin-polarised): 3.0 min on 4 vCPUs (Intel Xeon).", "Our DFT code, r²SCAN+U+SOC single point, 2 runs (18 atoms, 75 k-points, with the density of states on a finer mesh): 43 to 50 min each on 4 vCPUs (Intel Xeon).", "Together these used 12 vCPU-hours."]}}